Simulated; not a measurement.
{"formula": "LaY3In4", "space_group": "Pmma", "property": "core-level shift in X-ray photoemission", "of": {"line": "Y 3d", "reference": "yttrium, in space group 194"}, "method": {"name": "r²SCAN without spin–orbit coupling, with a core electron lifted to the Fermi level on one atom in a supercell of 64 atoms, and the valence electrons relaxed (ΔSCF). Our own script subtracts the reference crystal's result", "program": "VASP 6.6.1", "known_error": "Our only tests on magnets were ten lines of Fe, Co, Ni, NiO, Co₃Sn₂S₂, CuBi₂O₄ and VN (to which r²SCAN gives moments), of which divalent Cu's lay 1.5 eV below the measured one, and the others from 0.7 below to 0.4 above, while in ionic oxides without moments most lines were about 1 eV too high."}, "notes": ["The sites of Y are numbered as the structure lists them, and a value without a site is the mean over its atoms.", "A positive shift is a higher binding energy than the reference's. The initial-state part is from the level's depth in the ground state, and the screening part is positive where the hole is screened less well than in the reference. Satellites, vibrations and surfaces are left out.", "The level's depth is from the crystal's own cell, and the screening part from two runs of the supercell with the same settings, with the hole and without. There the hole's atom is a species of its own, and the others may have softer PAW files.", "The reference was calculated at its measured structure."], "caution": "The crystal's structure or ground state is in some doubt; see the notes after the results.", "values": {"binding_energy_from_the_fermi_level_eV": 156.14, "binding_energy_shift_eV": 0.34, "initial_state_part_eV": 0.51, "screening_part_eV": -0.17, "binding_energy_from_the_fermi_level_by_site_eV": {"Y1": 156.01, "Y2": 156.27, "Y3": 156.13}, "binding_energy_shift_by_site_eV": {"Y1": 0.21, "Y2": 0.47, "Y3": 0.33}, "initial_state_part_by_site_eV": {"Y1": 0.38, "Y2": 0.7, "Y3": 0.45}, "screening_part_by_site_eV": {"Y1": -0.17, "Y2": -0.22, "Y3": -0.12}, "counted_from": "the Fermi level", "reference_counted_from": "the Fermi level"}, "structure": {"cell": {"a": 10.853, "b": 7.249, "c": 5.586}, "sites": [["La", "2a", 0, 0, 0], ["Y", "2b", 0, 0.5, 0], ["Y", "2e", 0.25, 0, 0.4234], ["Y", "2f", 0.25, 0.5, 0.4096], ["In", "4h", 0, 0.264, 0.5], ["In", "4k", 0.25, 0.2635, 0.9025]], "relaxed_in": "r²SCAN", "starting_structure": "a calculated one from the Alexandria database"}, "ground_state": {"method": "r²SCAN", "program": "our DFT code", "energy_above_hull_meV_per_atom": 30, "magnetic_order": "ferromagnetic", "kind_of_order_is_decided_in_this_method": false}, "notes_on_the_results": {"notes": ["The spins were started in the crystal's ferromagnetic order. The reference, yttrium, is calculated with no moments allowed, so any shift includes what the moments themselves do. The hole changes its atom's valence moment from 0.0 to 0.8 μB at Y1, from 0.0 to 1.0 μB at Y2 and from 0.0 to 0.7 μB at Y3. A real line then has satellites, and this is the energy of its best screened part.", "The remaining notes are on the crystal's structure and ground state.", "The magnetic order is undecided, since the lowest states are too close to rank with confidence. DFT often gives a metal weak moments that the real one lacks, so this one's may not be real."]}, "run_times": {"this_property": ["VASP, r²SCAN ground state with its core levels, 2 runs: 54 s (2 atoms, 3,888 k-points) and 33 min (16 atoms, 210 k-points, spin-polarised) on 16 vCPUs.", "VASP, r²SCAN ΔSCF core-level binding energy from a ground state and a core-hole run, 4 runs: from 9.4 min (36 atoms, 3×3×3 k-mesh) to 4.6 h (64 atoms, 16 k-points, spin-polarised) on 16 vCPUs (AMD EPYC), summing to 8.4 h.", "Together these used 143 vCPU-hours.", "Its runs, timed or not, include those on its reference."]}}